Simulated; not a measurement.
{"material": "amorphous Zr₀.₉Sn₀.₁O₂ on 4H-SiC", "family": "amorphous insulators on GaN and silicon carbide", "design": {"channel": "4H-SiC", "host": "Zr", "guest": "Sn", "share": 0.1, "nitrogen": 0}, "what": "one periodic stack of amorphous Zr₀.₉Sn₀.₁O₂ and 4H-SiC(0001), with two interfaces", "formula": "Sn3Zr28C120H24O74Si120", "method": "Quenched from the melt with the learned potential PET-MAD, and partly relaxed in r²SCAN with the channel's inner planes held. The barriers use this stack's line-up, HSE06 edges for the channel, and dielectric-dependent PBE0 edges for the vibrating glass. The channel is two mirrored halves, whose backs are capped with hydrogen and face each other across a gap.", "check_against_measurements": {"summary": "Barriers for holes were compared with 18 photoemission values from three groups, mostly of simple oxides on GaN. A change of insulator within one group's values was 0.63 eV off, against 1.03 eV for predicting no change, but among the metal oxides alone it was hardly better than predicting no change. Barriers for electrons failed the same check (1.6 eV off, no better than no change), and oxynitrides, the interface's own dipole and the other properties are unchecked.", "properties": {"barrier for holes": {"bar": "missed, with an error in a change of 0.63 eV, where 0.5 was allowed and predicting no change gives 1.03", "least_change_taken_as_resolved": "0.65 eV"}}, "failed": {"barrier for electrons": "an error in a change of 1.63 eV, against a bar of 0.50 and 1.60 for predicting no change"}}, "known_limit": "Against 12 measured cases on GaN and SiC, ten of this method's conduction edges were within about 0.8 eV, as often high as low. MgO's was about 3 eV too low, and that of an oxide of Al and Ti 1.5 eV too high. So a change in the barrier for electrons between insulators was no better than predicting none.", "caveats": ["By our own rule, a cell is partly crystallised if its cations' strongest Bragg peak is over half a perfect crystal's. Glassy ones have 0.15 to 0.4 of it, and some lie between.", "The hybrid's gaps of these glasses can miss those of real films by about 2 eV either way. Silica's is 9.9 eV against a measured 8.9 (Afanas'ev and Stesmans, 2000), and MgO's barriers on GaN are 2.3 eV for holes and 0.1 for electrons, against a measured 1.2 and 2.8 (Supardan and colleagues, 2019)."], "quench_ps": 13.8, "partly_crystallised": false, "strongest_bragg_peak_of_the_cations": 0.415, "barriers_ev": {"electrons": 0.141, "holes": 1.873}, "r2scan_gap_at_one_k_point_ev": 2.264, "largest_force_left_ev_angstrom": 0.997, "structure_from_learned_potential": {"lattice_angstrom": [[9.228, 5.328, 0.0], [-9.228, 5.328, 0.0], [0.0, 0.0, 43.837]], "sites_fractional": [["Si", 0.0004, 0.5076, 0.624], ["Si", 0.1685, 0.8431, 0.6226], ["Si", 0.0016, 0.0074, 0.6251], ["Si", 0.1689, 0.3403, 0.6247], ["Si", 0.3356, 0.6705, 0.623], ["Si", 0.3351, 0.1726, 0.6252], ["Si", 0.498, 0.5064, 0.6264], ["Si", 0.6686, 0.8426, 0.6268], ["Si", 0.5027, 0.0078, 0.626], ["Si", 0.6664, 0.3403, 0.6254], ["Si", 0.8335, 0.6733, 0.6251], ["Si", 0.8388, 0.1772, 0.6264], ["C", 0.1684, 0.6733, 0.6105], ["C", 0.337, 0.0068, 0.6104], ["C", 0.1679, 0.1721, 0.6111], ["C", 0.3341, 0.5044, 0.61], ["C", 0.5017, 0.8398, 0.6113], ["C", 0.5006, 0.3404, 0.6112], ["C", 0.6664, 0.6733, 0.612], ["C", 0.8353, 0.0078, 0.6116], ["C", 0.6698, 0.1734, 0.6116], ["C", 0.8334, 0.5059, 0.6108], ["C", 0.9999, 0.8399, 0.6104], ["C", 0.0022, 0.3411, 0.6108], ["Si", 0.1668, 0.6674, 0.5672], ["Si", 0.3345, 0.0014, 0.5675], ["Si", 0.1668, 0.1674, 0.5678], ["Si", 0.3336, 0.5004, 0.5673], ["Si", 0.5007, 0.8347, 0.5679], ["Si", 0.5001, 0.3347, 0.5681], ["Si", 0.6663, 0.6678, 0.5684], ["Si", 0.8334, 0.0013, 0.5682], ["Si", 0.6672, 0.1676, 0.5682], ["Si", 0.8329, 0.5007, 0.5677], ["Si", 0.9995, 0.8345, 0.5674], ["Si", 0.9999, 0.3342, 0.5677], ["C", 0.1667, 0.5, 0.5535], ["C", 0.3333, 0.8333, 0.5535], ["C", 0.1667, 1.0, 0.5535], ["C", 0.3333, 0.3333, 0.5535], ["C", 0.5, 0.6667, 0.5535], ["C", 0.5, 0.1667, 0.5535], ["C", 0.6667, 0.5, 0.5535], ["C", 0.8333, 0.8333, 0.5535], ["C", 0.6667, 1.0, 0.5535], ["C", 0.8333, 0.3333, 0.5535], ["C", 0.0, 0.6667, 0.5535], ["C", 0.0, 0.1667, 0.5535], ["Si", 0.1667, 0.5, 0.5103], ["Si", 0.3333, 0.8333, 0.5103], ["Si", 0.1667, 1.0, 0.5103], ["Si", 0.3333, 0.3333, 0.5103], ["Si", 0.5, 0.6667, 0.5103], ["Si", 0.5, 0.1667, 0.5103], ["Si", 0.6667, 0.5, 0.5103], ["Si", 0.8333, 0.8333, 0.5103], ["Si", 0.6667, 1.0, 0.5103], ["Si", 0.8333, 0.3333, 0.5103], ["Si", 0.0, 0.6667, 0.5103], ["Si", 0.0, 0.1667, 0.5103], ["C", 0.1667, 0.6667, 0.4959], ["C", 0.3333, 0.0, 0.4959], ["C", 0.1667, 0.1667, 0.4959], ["C", 0.3333, 0.5, 0.4959], ["C", 0.5, 0.8333, 0.4959], ["C", 0.5, 0.3333, 0.4959], ["C", 0.6667, 0.6667, 0.4959], ["C", 0.8333, 0.0, 0.4959], ["C", 0.6667, 0.1667, 0.4959], ["C", 0.8333, 0.5, 0.4959], ["C", 0.0, 0.8333, 0.4959], ["C", 0.0, 0.3333, 0.4959], ["Si", 0.1667, 0.6667, 0.4528], ["Si", 0.3333, 0.0, 0.4528], ["Si", 0.1667, 0.1667, 0.4528], ["Si", 0.3333, 0.5, 0.4528], ["Si", 0.5, 0.8333, 0.4528], ["Si", 0.5, 0.3333, 0.4528], ["Si", 0.6667, 0.6667, 0.4528], ["Si", 0.8333, 0.0, 0.4528], ["Si", 0.6667, 0.1667, 0.4528], ["Si", 0.8333, 0.5, 0.4528], ["Si", 0.0, 0.8333, 0.4528], ["Si", 0.0, 0.3333, 0.4528], ["C", 1.0, 0.5, 0.4386], ["C", 0.1667, 0.8333, 0.4386], ["C", 0.0, 0.0, 0.4386], ["C", 0.1667, 0.3333, 0.4386], ["C", 0.3333, 0.6667, 0.4386], ["C", 0.3333, 0.1667, 0.4386], ["C", 0.5, 0.5, 0.4386], ["C", 0.6667, 0.8333, 0.4386], ["C", 0.5, 1.0, 0.4386], ["C", 0.6667, 0.3333, 0.4386], ["C", 0.8333, 0.6667, 0.4386], ["C", 0.8333, 0.1667, 0.4386], ["Si", 1.0, 0.5, 0.3954], ["Si", 0.1667, 0.8333, 0.3954], ["Si", 0.0, 0.0, 0.3954], ["Si", 0.1667, 0.3333, 0.3954], ["Si", 0.3333, 0.6667, 0.3954], ["Si", 0.3333, 0.1667, 0.3954], ["Si", 0.5, 0.5, 0.3954], ["Si", 0.6667, 0.8333, 0.3954], ["Si", 0.5, 1.0, 0.3954], ["Si", 0.6667, 0.3333, 0.3954], ["Si", 0.8333, 0.6667, 0.3954], ["Si", 0.8333, 0.1667, 0.3954], ["C", 0.1667, 0.6667, 0.381], ["C", 0.3333, 0.0, 0.381], ["C", 0.1667, 0.1667, 0.381], ["C", 0.3333, 0.5, 0.381], ["C", 0.5, 0.8333, 0.381], ["C", 0.5, 0.3333, 0.381], ["C", 0.6667, 0.6667, 0.381], ["C", 0.8333, 0.0, 0.381], ["C", 0.6667, 0.1667, 0.381], ["C", 0.8333, 0.5, 0.381], ["C", 0.0, 0.8333, 0.381], ["C", 0.0, 0.3333, 0.381], ["H", 0.1667, 0.6667, 0.3566], ["H", 0.3333, 0.0, 0.3566], ["H", 0.1667, 0.1667, 0.3566], ["H", 0.3333, 0.5, 0.3566], ["H", 0.5, 0.8333, 0.3566], ["H", 0.5, 0.3333, 0.3566], ["H", 0.6667, 0.6667, 0.3566], ["H", 0.8333, 0.0, 0.3566], ["H", 0.6667, 0.1667, 0.3566], ["H", 0.8333, 0.5, 0.3566], ["H", 0.0, 0.8333, 0.3566], ["H", 0.0, 0.3333, 0.3566], ["Si", 0.0022, 0.4993, 0.0016], ["Si", 0.1697, 0.8326, 0.9985], ["Si", 0.0044, 1.0, 0.0016], ["Si", 0.1685, 0.3318, 1.0], ["Si", 0.3347, 0.6676, 0.9998], ["Si", 0.3347, 0.167, 0.9993], ["Si", 0.4996, 0.5021, 0.0005], ["Si", 0.6766, 0.8314, 0.9953], ["Si", 0.5067, 0.004, 0.9987], ["Si", 0.6698, 0.3337, 0.0008], ["Si", 0.834, 0.6625, 0.9989], ["Si", 0.8371, 0.1673, 0.0001], ["C", 0.1693, 0.6683, 0.0144], ["C", 0.3369, 0.0007, 0.0131], ["C", 0.1711, 0.1681, 0.015], ["C", 0.3333, 0.5003, 0.0145], ["C", 0.5068, 0.8352, 0.0115], ["C", 0.5014, 0.3341, 0.0137], ["C", 0.6688, 0.6659, 0.0136], ["C", 0.8352, 0.9992, 0.0135], ["C", 0.6698, 0.1674, 0.0145], ["C", 0.8348, 0.4989, 0.0149], ["C", 0.0018, 0.8301, 0.0137], ["C", 0.0032, 0.3325, 0.0145], ["Si", 0.1673, 0.6675, 0.0574], ["Si", 0.3338, 1.0, 0.0568], ["Si", 0.1677, 0.1672, 0.0576], ["Si", 0.3331, 0.5001, 0.0574], ["Si", 0.502, 0.8339, 0.0561], ["Si", 0.5, 0.3334, 0.0572], ["Si", 0.6672, 0.6672, 0.0568], ["Si", 0.8327, 0.9992, 0.0569], ["Si", 0.667, 0.1665, 0.0574], ["Si", 0.8333, 0.5, 0.0576], ["Si", 0.0003, 0.8323, 0.057], ["Si", 0.0006, 0.3329, 0.0575], ["C", 0.1667, 0.5, 0.0717], ["C", 0.3333, 0.8333, 0.0717], ["C", 0.1667, 1.0, 0.0717], ["C", 0.3333, 0.3333, 0.0717], ["C", 0.5, 0.6667, 0.0717], ["C", 0.5, 0.1667, 0.0717], ["C", 0.6667, 0.5, 0.0717], ["C", 0.8333, 0.8333, 0.0717], ["C", 0.6667, 1.0, 0.0717], ["C", 0.8333, 0.3333, 0.0717], ["C", 0.0, 0.6667, 0.0717], ["C", 0.0, 0.1667, 0.0717], ["Si", 0.1667, 0.5, 0.1149], ["Si", 0.3333, 0.8333, 0.1149], ["Si", 0.1667, 1.0, 0.1149], ["Si", 0.3333, 0.3333, 0.1149], ["Si", 0.5, 0.6667, 0.1149], ["Si", 0.5, 0.1667, 0.1149], ["Si", 0.6667, 0.5, 0.1149], ["Si", 0.8333, 0.8333, 0.1149], ["Si", 0.6667, 1.0, 0.1149], ["Si", 0.8333, 0.3333, 0.1149], ["Si", 0.0, 0.6667, 0.1149], ["Si", 0.0, 0.1667, 0.1149], ["C", 0.1667, 0.6667, 0.1293], ["C", 0.3333, 0.0, 0.1293], ["C", 0.1667, 0.1667, 0.1293], ["C", 0.3333, 0.5, 0.1293], ["C", 0.5, 0.8333, 0.1293], ["C", 0.5, 0.3333, 0.1293], ["C", 0.6667, 0.6667, 0.1293], ["C", 0.8333, 0.0, 0.1293], ["C", 0.6667, 0.1667, 0.1293], ["C", 0.8333, 0.5, 0.1293], ["C", 0.0, 0.8333, 0.1293], ["C", 0.0, 0.3333, 0.1293], ["Si", 0.1667, 0.6667, 0.1723], ["Si", 0.3333, 0.0, 0.1723], ["Si", 0.1667, 0.1667, 0.1723], ["Si", 0.3333, 0.5, 0.1723], ["Si", 0.5, 0.8333, 0.1723], ["Si", 0.5, 0.3333, 0.1723], ["Si", 0.6667, 0.6667, 0.1723], ["Si", 0.8333, 0.0, 0.1723], ["Si", 0.6667, 0.1667, 0.1723], ["Si", 0.8333, 0.5, 0.1723], ["Si", 0.0, 0.8333, 0.1723], ["Si", 0.0, 0.3333, 0.1723], ["C", 1.0, 0.5, 0.1865], ["C", 0.1667, 0.8333, 0.1865], ["C", 0.0, 0.0, 0.1865], ["C", 0.1667, 0.3333, 0.1865], ["C", 0.3333, 0.6667, 0.1865], ["C", 0.3333, 0.1667, 0.1865], ["C", 0.5, 0.5, 0.1865], ["C", 0.6667, 0.8333, 0.1865], ["C", 0.5, 1.0, 0.1865], ["C", 0.6667, 0.3333, 0.1865], ["C", 0.8333, 0.6667, 0.1865], ["C", 0.8333, 0.1667, 0.1865], ["Si", 1.0, 0.5, 0.2297], ["Si", 0.1667, 0.8333, 0.2297], ["Si", 0.0, 0.0, 0.2297], ["Si", 0.1667, 0.3333, 0.2297], ["Si", 0.3333, 0.6667, 0.2297], ["Si", 0.3333, 0.1667, 0.2297], ["Si", 0.5, 0.5, 0.2297], ["Si", 0.6667, 0.8333, 0.2297], ["Si", 0.5, 1.0, 0.2297], ["Si", 0.6667, 0.3333, 0.2297], ["Si", 0.8333, 0.6667, 0.2297], ["Si", 0.8333, 0.1667, 0.2297], ["C", 0.1667, 0.6667, 0.2441], ["C", 0.3333, 0.0, 0.2441], ["C", 0.1667, 0.1667, 0.2441], ["C", 0.3333, 0.5, 0.2441], ["C", 0.5, 0.8333, 0.2441], ["C", 0.5, 0.3333, 0.2441], ["C", 0.6667, 0.6667, 0.2441], ["C", 0.8333, 0.0, 0.2441], ["C", 0.6667, 0.1667, 0.2441], ["C", 0.8333, 0.5, 0.2441], ["C", 0.0, 0.8333, 0.2441], ["C", 0.0, 0.3333, 0.2441], ["H", 0.1667, 0.6667, 0.2685], ["H", 0.3333, 0.0, 0.2685], ["H", 0.1667, 0.1667, 0.2685], ["H", 0.3333, 0.5, 0.2685], ["H", 0.5, 0.8333, 0.2685], ["H", 0.5, 0.3333, 0.2685], ["H", 0.6667, 0.6667, 0.2685], ["H", 0.8333, 0.0, 0.2685], ["H", 0.6667, 0.1667, 0.2685], ["H", 0.8333, 0.5, 0.2685], ["H", 0.0, 0.8333, 0.2685], ["H", 0.0, 0.3333, 0.2685], ["O", 0.0197, 0.0073, 0.9651], ["O", 0.3113, 0.0647, 0.8395], ["Zr", 0.5023, 0.1952, 0.8087], ["O", 0.3593, 0.9971, 0.722], ["O", 0.9522, 0.5171, 0.7712], ["O", 0.5203, 0.1968, 0.911], ["Zr", 0.7882, 0.7503, 0.819], ["O", 0.3079, 0.1141, 0.7825], ["Zr", 0.7068, 0.187, 0.9314], ["O", 0.4515, 0.3094, 0.7239], ["O", 0.8598, 0.091, 0.719], ["O", 0.1478, 0.5118, 0.9048], ["O", 0.7671, 0.6424, 0.7789], ["Zr", 0.6739, 0.0148, 0.6942], ["O", 0.9631, 0.4506, 0.8481], ["O", 0.7784, 0.5241, 0.7255], ["O", 0.3264, 0.6624, 0.6612], ["O", 0.9583, 0.7022, 0.906], ["O", 0.231, 0.0553, 0.9048], ["O", 0.5381, 0.3295, 0.8494], ["O", 0.326, 0.6567, 0.9627], ["O", 0.0392, 0.2193, 0.8994], ["O", 0.6658, 0.3305, 0.9628], ["Zr", 0.8228, 0.4093, 0.6978], ["Zr", 0.1356, 0.0527, 0.817], ["O", 0.039, 0.7219, 0.7105], ["O", 0.2774, 0.5195, 0.8479], ["O", 0.5201, 0.0197, 0.7911], ["O", 0.8344, 0.3767, 0.9062], ["O", 0.1964, 0.2294, 0.8483], ["Zr", 0.4036, 0.888, 0.7549], ["O", 0.9028, 0.8507, 0.731], ["O", 0.0029, 0.8745, 0.7888], ["Zr", 0.5392, 0.3795, 0.9337], ["O", 0.2962, 0.6805, 0.7171], ["O", 0.5177, 0.0259, 0.9605], ["O", 0.7628, 0.9119, 0.7912], ["O", 0.0045, 0.0112, 0.6632], ["O", 0.5638, 0.9048, 0.7292], ["Sn", 0.9671, 0.8437, 0.6891], ["O", 0.0031, 0.5224, 0.6621], ["O", 0.724, 0.8106, 0.887], ["O", 0.5761, 0.6518, 0.8224], ["O", 0.6715, 0.5132, 0.9032], ["Zr", 0.1561, 0.5513, 0.7551], ["Zr", 0.7517, 0.4339, 0.8653], ["O", 0.0919, 0.1601, 0.7832], ["Zr", 0.3099, 0.5145, 0.9318], ["O", 0.1631, 0.8462, 0.6604], ["O", 0.6682, 0.8627, 0.6638], ["O", 0.379, 0.8722, 0.9025], ["O", 0.1719, 0.3257, 0.962], ["O", 0.8396, 0.6786, 0.6624], ["Sn", 0.401, 0.5678, 0.6975], ["O", 0.7009, 0.8218, 0.9587], ["O", 0.7094, 0.2479, 0.8267], ["O", 0.8304, 0.649, 0.9618], ["O", 0.1697, 0.3448, 0.6618], ["Zr", 0.5383, 0.8357, 0.8885], ["O", 0.5571, 0.6216, 0.7259], ["O", 0.239, 0.4104, 0.7245], ["O", 0.1301, 0.4354, 0.7928], ["O", 0.459, 0.6383, 0.9044], ["O", 0.1107, 0.1285, 0.7234], ["Zr", 0.3479, 0.2136, 0.8727], ["O", 0.9616, 0.9625, 0.9116], ["Zr", 0.8779, 0.0257, 0.8776], ["O", 0.6676, 0.3467, 0.6627], ["O", 0.8197, 0.6027, 0.8411], ["Zr", 0.9148, 0.3697, 0.8034], ["Zr", 0.9128, 0.0265, 0.7589], ["O", 0.3412, 0.3372, 0.9116], ["Zr", 0.6058, 0.4974, 0.7518], ["O", 0.4858, 0.4979, 0.9625], ["Sn", 0.1762, 0.6937, 0.6843], ["Zr", 0.8126, 0.7595, 0.9241], ["Zr", 0.2758, 0.2414, 0.7529], ["Zr", 0.7078, 0.0476, 0.8138], ["O", 0.0011, 0.4982, 0.9648], ["O", 0.1776, 0.7576, 0.7616], ["O", 0.8322, 0.1751, 0.9629], ["Zr", 0.3379, 0.9827, 0.9316], ["O", 0.0039, 0.4139, 0.7165], ["O", 0.3331, 0.1677, 0.9611], ["O", 0.3401, 0.1668, 0.6619], ["O", 0.8539, 0.1914, 0.6642], ["O", 0.6723, 0.2073, 0.7099], ["Zr", 0.1319, 0.1442, 0.9321], ["Zr", 0.0495, 0.2543, 0.6992], ["O", 0.4007, 0.4251, 0.7779], ["O", 0.5117, 0.0196, 0.6636], ["Zr", 0.0043, 0.5653, 0.9236], ["O", 0.4853, 0.5105, 0.6633], ["O", 0.9055, 0.1758, 0.8426], ["Zr", 0.4661, 0.1661, 0.6956], ["O", 0.6027, 0.3359, 0.778], ["O", 0.7069, 0.0447, 0.9017], ["O", 0.1841, 0.8356, 0.9608], ["Zr", 0.3765, 0.5573, 0.8081], ["O", 0.9443, 0.9368, 0.8427], ["Zr", 0.9648, 0.7158, 0.7572], ["O", 0.3651, 0.687, 0.7761], ["O", 0.8501, 0.1846, 0.7794], ["O", 0.598, 0.9083, 0.8464], ["Zr", 0.0917, 0.3717, 0.8647]]}, "structure_after_r2scan": {"lattice_angstrom": [[9.228, 5.328, 0.0], [-9.228, 5.328, 0.0], [0.0, 0.0, 43.837]], "sites_fractional": [["Si", 0.9977, 0.5019, 0.6259], ["Si", 0.1638, 0.8369, 0.6237], ["Si", 0.9968, 0.0011, 0.6246], ["Si", 0.1673, 0.3359, 0.6254], ["Si", 0.3317, 0.6667, 0.6242], ["Si", 0.3331, 0.166, 0.6252], ["Si", 0.4957, 0.4999, 0.6257], ["Si", 0.6643, 0.8333, 0.6254], ["Si", 0.4986, 0.9981, 0.6243], ["Si", 0.6638, 0.3333, 0.625], ["Si", 0.8313, 0.6698, 0.6258], ["Si", 0.8323, 0.1669, 0.6263], ["C", 0.1645, 0.6683, 0.6112], ["C", 0.3328, 0.0001, 0.6103], ["C", 0.1659, 0.168, 0.6116], ["C", 0.3308, 0.5005, 0.6105], ["C", 0.4982, 0.8322, 0.6104], ["C", 0.498, 0.3341, 0.6111], ["C", 0.6639, 0.6664, 0.6114], ["C", 0.8313, 0.0011, 0.611], ["C", 0.6662, 0.1666, 0.6112], ["C", 0.8318, 0.5016, 0.6115], ["C", 0.9977, 0.8357, 0.6104], ["C", 0.999, 0.3346, 0.6121], ["Si", 0.1661, 0.6667, 0.5677], ["Si", 0.3334, 0.0001, 0.5675], ["Si", 0.1666, 0.167, 0.568], ["Si", 0.3329, 0.4999, 0.5676], ["Si", 0.4997, 0.8329, 0.5676], ["Si", 0.4997, 0.3336, 0.568], ["Si", 0.666, 0.6664, 0.5681], ["Si", 0.8328, 0.0002, 0.5679], ["Si", 0.6669, 0.1665, 0.568], ["Si", 0.833, 0.5003, 0.5681], ["Si", 0.9993, 0.8338, 0.5675], ["Si", 0.9996, 0.3334, 0.5682], ["C", 0.1667, 0.5, 0.5535], ["C", 0.3333, 0.8333, 0.5535], ["C", 0.1667, 1.0, 0.5535], ["C", 0.3333, 0.3333, 0.5535], ["C", 0.5, 0.6667, 0.5535], ["C", 0.5, 0.1667, 0.5535], ["C", 0.6667, 0.5, 0.5535], ["C", 0.8333, 0.8333, 0.5535], ["C", 0.6667, 1.0, 0.5535], ["C", 0.8333, 0.3333, 0.5535], ["C", 0.0, 0.6667, 0.5535], ["C", 0.0, 0.1667, 0.5535], ["Si", 0.1667, 0.5, 0.5103], ["Si", 0.3333, 0.8333, 0.5103], ["Si", 0.1667, 1.0, 0.5103], ["Si", 0.3333, 0.3333, 0.5103], ["Si", 0.5, 0.6667, 0.5103], ["Si", 0.5, 0.1667, 0.5103], ["Si", 0.6667, 0.5, 0.5103], ["Si", 0.8333, 0.8333, 0.5103], ["Si", 0.6667, 1.0, 0.5103], ["Si", 0.8333, 0.3333, 0.5103], ["Si", 0.0, 0.6667, 0.5103], ["Si", 0.0, 0.1667, 0.5103], ["C", 0.1667, 0.6667, 0.4959], ["C", 0.3333, 0.0, 0.4959], ["C", 0.1667, 0.1667, 0.4959], ["C", 0.3333, 0.5, 0.4959], ["C", 0.5, 0.8333, 0.4959], ["C", 0.5, 0.3333, 0.4959], ["C", 0.6667, 0.6667, 0.4959], ["C", 0.8333, 0.0, 0.4959], ["C", 0.6667, 0.1667, 0.4959], ["C", 0.8333, 0.5, 0.4959], ["C", 0.0, 0.8333, 0.4959], ["C", 0.0, 0.3333, 0.4959], ["Si", 0.1667, 0.6667, 0.4528], ["Si", 0.3333, 0.0, 0.4528], ["Si", 0.1667, 0.1667, 0.4528], ["Si", 0.3333, 0.5, 0.4528], ["Si", 0.5, 0.8333, 0.4528], ["Si", 0.5, 0.3333, 0.4528], ["Si", 0.6667, 0.6667, 0.4528], ["Si", 0.8333, 0.0, 0.4528], ["Si", 0.6667, 0.1667, 0.4528], ["Si", 0.8333, 0.5, 0.4528], ["Si", 0.0, 0.8333, 0.4528], ["Si", 0.0, 0.3333, 0.4528], ["C", 1.0, 0.5, 0.4386], ["C", 0.1667, 0.8333, 0.4386], ["C", 0.0, 0.0, 0.4386], ["C", 0.1667, 0.3333, 0.4386], ["C", 0.3333, 0.6667, 0.4386], ["C", 0.3333, 0.1667, 0.4386], ["C", 0.5, 0.5, 0.4386], ["C", 0.6667, 0.8333, 0.4386], ["C", 0.5, 1.0, 0.4386], ["C", 0.6667, 0.3333, 0.4386], ["C", 0.8333, 0.6667, 0.4386], ["C", 0.8333, 0.1667, 0.4386], ["Si", 1.0, 0.5, 0.3954], ["Si", 0.1667, 0.8333, 0.3954], ["Si", 0.0, 0.0, 0.3954], ["Si", 0.1667, 0.3333, 0.3954], ["Si", 0.3333, 0.6667, 0.3954], ["Si", 0.3333, 0.1667, 0.3954], ["Si", 0.5, 0.5, 0.3954], ["Si", 0.6667, 0.8333, 0.3954], ["Si", 0.5, 1.0, 0.3954], ["Si", 0.6667, 0.3333, 0.3954], ["Si", 0.8333, 0.6667, 0.3954], ["Si", 0.8333, 0.1667, 0.3954], ["C", 0.1667, 0.6667, 0.381], ["C", 0.3333, 0.0, 0.381], ["C", 0.1667, 0.1667, 0.381], ["C", 0.3333, 0.5, 0.381], ["C", 0.5, 0.8333, 0.381], ["C", 0.5, 0.3333, 0.381], ["C", 0.6667, 0.6667, 0.381], ["C", 0.8333, 0.0, 0.381], ["C", 0.6667, 0.1667, 0.381], ["C", 0.8333, 0.5, 0.381], ["C", 0.0, 0.8333, 0.381], ["C", 0.0, 0.3333, 0.381], ["H", 0.1667, 0.6667, 0.3566], ["H", 0.3333, 0.0, 0.3566], ["H", 0.1667, 0.1667, 0.3566], ["H", 0.3333, 0.5, 0.3566], ["H", 0.5, 0.8333, 0.3566], ["H", 0.5, 0.3333, 0.3566], ["H", 0.6667, 0.6667, 0.3566], ["H", 0.8333, 0.0, 0.3566], ["H", 0.6667, 0.1667, 0.3566], ["H", 0.8333, 0.5, 0.3566], ["H", 0.0, 0.8333, 0.3566], ["H", 0.0, 0.3333, 0.3566], ["Si", 0.0043, 0.4984, 0.0004], ["Si", 0.1702, 0.8311, 1.0], ["Si", 0.0019, 0.9963, 0.0004], ["Si", 0.17, 0.3307, 0.0003], ["Si", 0.3348, 0.6645, 0.0], ["Si", 0.3352, 0.164, 0.9994], ["Si", 0.5023, 0.4983, 0.0001], ["Si", 0.6732, 0.8299, 0.9981], ["Si", 0.5044, 0.9999, 0.9995], ["Si", 0.6711, 0.331, 0.9998], ["Si", 0.8347, 0.6604, 0.0005], ["Si", 0.8357, 0.1645, 0.9998], ["C", 0.1693, 0.6655, 0.0147], ["C", 0.3368, 0.9992, 0.0139], ["C", 0.1691, 0.1639, 0.014], ["C", 0.3355, 0.4982, 0.0143], ["C", 0.5046, 0.8322, 0.0125], ["C", 0.5025, 0.3305, 0.0136], ["C", 0.669, 0.6636, 0.0142], ["C", 0.8361, 0.9983, 0.0139], ["C", 0.6694, 0.165, 0.0143], ["C", 0.8361, 0.4962, 0.0145], ["C", 0.0017, 0.8298, 0.014], ["C", 0.0032, 0.331, 0.014], ["Si", 0.167, 0.6665, 0.0574], ["Si", 0.3341, 0.0001, 0.0571], ["Si", 0.167, 0.1662, 0.0573], ["Si", 0.3335, 0.4997, 0.0573], ["Si", 0.5011, 0.8332, 0.0566], ["Si", 0.5004, 0.3326, 0.0571], ["Si", 0.6669, 0.6662, 0.0572], ["Si", 0.8335, 0.9996, 0.057], ["Si", 0.6669, 0.1664, 0.0573], ["Si", 0.8335, 0.4991, 0.0574], ["Si", 0.0001, 0.8326, 0.0572], ["Si", 0.0005, 0.3328, 0.0572], ["C", 0.1667, 0.5, 0.0717], ["C", 0.3333, 0.8333, 0.0717], ["C", 0.1667, 1.0, 0.0717], ["C", 0.3333, 0.3333, 0.0717], ["C", 0.5, 0.6667, 0.0717], ["C", 0.5, 0.1667, 0.0717], ["C", 0.6667, 0.5, 0.0717], ["C", 0.8333, 0.8333, 0.0717], ["C", 0.6667, 1.0, 0.0717], ["C", 0.8333, 0.3333, 0.0717], ["C", 0.0, 0.6667, 0.0717], ["C", 0.0, 0.1667, 0.0717], ["Si", 0.1667, 0.5, 0.1149], ["Si", 0.3333, 0.8333, 0.1149], ["Si", 0.1667, 1.0, 0.1149], ["Si", 0.3333, 0.3333, 0.1149], ["Si", 0.5, 0.6667, 0.1149], ["Si", 0.5, 0.1667, 0.1149], ["Si", 0.6667, 0.5, 0.1149], ["Si", 0.8333, 0.8333, 0.1149], ["Si", 0.6667, 1.0, 0.1149], ["Si", 0.8333, 0.3333, 0.1149], ["Si", 0.0, 0.6667, 0.1149], ["Si", 0.0, 0.1667, 0.1149], ["C", 0.1667, 0.6667, 0.1293], ["C", 0.3333, 0.0, 0.1293], ["C", 0.1667, 0.1667, 0.1293], ["C", 0.3333, 0.5, 0.1293], ["C", 0.5, 0.8333, 0.1293], ["C", 0.5, 0.3333, 0.1293], ["C", 0.6667, 0.6667, 0.1293], ["C", 0.8333, 0.0, 0.1293], ["C", 0.6667, 0.1667, 0.1293], ["C", 0.8333, 0.5, 0.1293], ["C", 0.0, 0.8333, 0.1293], ["C", 0.0, 0.3333, 0.1293], ["Si", 0.1667, 0.6667, 0.1723], ["Si", 0.3333, 0.0, 0.1723], ["Si", 0.1667, 0.1667, 0.1723], ["Si", 0.3333, 0.5, 0.1723], ["Si", 0.5, 0.8333, 0.1723], ["Si", 0.5, 0.3333, 0.1723], ["Si", 0.6667, 0.6667, 0.1723], ["Si", 0.8333, 0.0, 0.1723], ["Si", 0.6667, 0.1667, 0.1723], ["Si", 0.8333, 0.5, 0.1723], ["Si", 0.0, 0.8333, 0.1723], ["Si", 0.0, 0.3333, 0.1723], ["C", 1.0, 0.5, 0.1865], ["C", 0.1667, 0.8333, 0.1865], ["C", 0.0, 0.0, 0.1865], ["C", 0.1667, 0.3333, 0.1865], ["C", 0.3333, 0.6667, 0.1865], ["C", 0.3333, 0.1667, 0.1865], ["C", 0.5, 0.5, 0.1865], ["C", 0.6667, 0.8333, 0.1865], ["C", 0.5, 1.0, 0.1865], ["C", 0.6667, 0.3333, 0.1865], ["C", 0.8333, 0.6667, 0.1865], ["C", 0.8333, 0.1667, 0.1865], ["Si", 1.0, 0.5, 0.2297], ["Si", 0.1667, 0.8333, 0.2297], ["Si", 0.0, 0.0, 0.2297], ["Si", 0.1667, 0.3333, 0.2297], ["Si", 0.3333, 0.6667, 0.2297], ["Si", 0.3333, 0.1667, 0.2297], ["Si", 0.5, 0.5, 0.2297], ["Si", 0.6667, 0.8333, 0.2297], ["Si", 0.5, 1.0, 0.2297], ["Si", 0.6667, 0.3333, 0.2297], ["Si", 0.8333, 0.6667, 0.2297], ["Si", 0.8333, 0.1667, 0.2297], ["C", 0.1667, 0.6667, 0.2441], ["C", 0.3333, 0.0, 0.2441], ["C", 0.1667, 0.1667, 0.2441], ["C", 0.3333, 0.5, 0.2441], ["C", 0.5, 0.8333, 0.2441], ["C", 0.5, 0.3333, 0.2441], ["C", 0.6667, 0.6667, 0.2441], ["C", 0.8333, 0.0, 0.2441], ["C", 0.6667, 0.1667, 0.2441], ["C", 0.8333, 0.5, 0.2441], ["C", 0.0, 0.8333, 0.2441], ["C", 0.0, 0.3333, 0.2441], ["H", 0.1667, 0.6667, 0.2685], ["H", 0.3333, 0.0, 0.2685], ["H", 0.1667, 0.1667, 0.2685], ["H", 0.3333, 0.5, 0.2685], ["H", 0.5, 0.8333, 0.2685], ["H", 0.5, 0.3333, 0.2685], ["H", 0.6667, 0.6667, 0.2685], ["H", 0.8333, 0.0, 0.2685], ["H", 0.6667, 0.1667, 0.2685], ["H", 0.8333, 0.5, 0.2685], ["H", 0.0, 0.8333, 0.2685], ["H", 0.0, 0.3333, 0.2685], ["O", 0.0071, 0.9938, 0.9626], ["O", 0.2681, 0.986, 0.8397], ["Zr", 0.4557, 0.1135, 0.8071], ["O", 0.3148, 0.8831, 0.7136], ["O", 0.9045, 0.4261, 0.7726], ["O", 0.5102, 0.1664, 0.912], ["Zr", 0.7274, 0.6768, 0.8177], ["O", 0.2618, 0.0325, 0.7811], ["Zr", 0.691, 0.1546, 0.9305], ["O", 0.4079, 0.2161, 0.7259], ["O", 0.8333, 0.0264, 0.7176], ["O", 0.0932, 0.5423, 0.9057], ["O", 0.7143, 0.555, 0.7803], ["Zr", 0.6432, 0.964, 0.6948], ["O", 0.8812, 0.4019, 0.8421], ["O", 0.7488, 0.4582, 0.7266], ["O", 0.322, 0.6593, 0.6622], ["O", 0.9558, 0.7264, 0.9114], ["O", 0.21, 0.0225, 0.9059], ["O", 0.5055, 0.2589, 0.8464], ["O", 0.3267, 0.6546, 0.9628], ["O", 0.0795, 0.278, 0.9048], ["O", 0.6745, 0.3298, 0.9615], ["Zr", 0.7984, 0.3524, 0.6965], ["Zr", 0.0962, 0.9739, 0.8152], ["O", 0.0147, 0.6889, 0.711], ["O", 0.1955, 0.4681, 0.8455], ["O", 0.4419, 0.9127, 0.7887], ["O", 0.8219, 0.3322, 0.9016], ["O", 0.1856, 0.1746, 0.8391], ["Zr", 0.3526, 0.7757, 0.7525], ["O", 0.8472, 0.7716, 0.7309], ["O", 0.95, 0.7883, 0.7888], ["Zr", 0.5147, 0.3538, 0.9336], ["O", 0.2452, 0.5886, 0.7165], ["O", 0.5102, 0.0141, 0.9615], ["O", 0.6886, 0.8077, 0.7854], ["O", 0.9913, 0.0029, 0.6627], ["O", 0.5368, 0.837, 0.729], ["Sn", 0.9663, 0.8342, 0.6919], ["O", 0.0005, 0.5095, 0.6641], ["O", 0.709, 0.7796, 0.8972], ["O", 0.5091, 0.575, 0.823], ["O", 0.6893, 0.4723, 0.9076], ["Zr", 0.0957, 0.4533, 0.7538], ["Zr", 0.7057, 0.3822, 0.8662], ["O", 0.0403, 0.0675, 0.7786], ["Zr", 0.2324, 0.5052, 0.9311], ["O", 0.1558, 0.8389, 0.6617], ["O", 0.6612, 0.8431, 0.6625], ["O", 0.3838, 0.8505, 0.9046], ["O", 0.1764, 0.3265, 0.9622], ["O", 0.8369, 0.6832, 0.6626], ["Sn", 0.3458, 0.4877, 0.6945], ["O", 0.6955, 0.8257, 0.9615], ["O", 0.6499, 0.1302, 0.8225], ["O", 0.8366, 0.6503, 0.963], ["O", 0.1707, 0.3373, 0.6638], ["Zr", 0.5227, 0.7866, 0.8916], ["O", 0.4893, 0.5193, 0.7254], ["O", 0.1883, 0.3142, 0.7242], ["O", 0.0777, 0.3343, 0.7901], ["O", 0.3953, 0.5844, 0.9034], ["O", 0.0848, 0.0317, 0.7162], ["Zr", 0.3127, 0.1561, 0.8693], ["O", 0.9607, 0.0015, 0.9064], ["Zr", 0.8395, 0.9901, 0.871], ["O", 0.6634, 0.3272, 0.662], ["O", 0.7588, 0.5658, 0.8488], ["Zr", 0.8689, 0.2734, 0.8055], ["Zr", 0.8536, 0.9326, 0.758], ["O", 0.3398, 0.2983, 0.9063], ["Zr", 0.5595, 0.4145, 0.7515], ["O", 0.4996, 0.4883, 0.9629], ["Sn", 0.1751, 0.6897, 0.6871], ["Zr", 0.8445, 0.8129, 0.9324], ["Zr", 0.2265, 0.162, 0.752], ["Zr", 0.6261, 0.9384, 0.8068], ["O", 0.0093, 0.4986, 0.9632], ["O", 0.1268, 0.6654, 0.7595], ["O", 0.8274, 0.1647, 0.9626], ["Zr", 0.3288, 0.9602, 0.9314], ["O", 0.9609, 0.3308, 0.7161], ["O", 0.3325, 0.1634, 0.9609], ["O", 0.3343, 0.1517, 0.6621], ["O", 0.8388, 0.1679, 0.6646], ["O", 0.6316, 0.1495, 0.7088], ["Zr", 0.1393, 0.1533, 0.93], ["Zr", 0.017, 0.18, 0.6954], ["O", 0.3561, 0.3372, 0.7782], ["O", 0.4979, 0.9905, 0.6619], ["Zr", 0.9089, 0.543, 0.9283], ["O", 0.4797, 0.4954, 0.6625], ["O", 0.9109, 0.1756, 0.8472], ["Zr", 0.4202, 0.0876, 0.6945], ["O", 0.5626, 0.2528, 0.777], ["O", 0.6911, 0.0144, 0.9009], ["O", 0.1831, 0.8376, 0.9629], ["Zr", 0.3066, 0.4551, 0.8099], ["O", 0.8923, 0.8872, 0.8378], ["Zr", 0.9156, 0.6328, 0.7564], ["O", 0.3115, 0.5889, 0.7757], ["O", 0.7947, 0.0814, 0.7808], ["O", 0.6213, 0.863, 0.8488], ["Zr", 0.026, 0.3776, 0.8723]]}, "definitions": "The barrier for holes is the channel's valence edge less the insulator's, and that for electrons is the insulator's conduction edge less the channel's. By our own rule, the glass's valence edge passes over one filled level for every 20 anions, which in oxides usually puts it 0.2 to 0.7 eV under the highest, and with nitrogen can put it further. Its conduction edge passes over up to as many empty levels that are spread over fewer than ten atoms.", "run_times": ["r²SCAN and HSE06 on the channel's crystal (8 atoms): 8 s on 16 vCPUs (Intel Xeon).", "melt, quench and vibrations of the glass with PET-MAD, 6 runs (99 atoms): 1,696 to 2,419 s each on 4 vCPUs (AMD EPYC).", "r²SCAN relaxation of the glass in the DFT code, 6 runs (99 atoms): 115 to 508 s each on 16 vCPUs (AMD EPYC, Intel Xeon).", "levels of the glass in the DFT code, once with HSE06 and twice with dielectric-dependent PBE0, 6 runs (99 atoms): 220 to 436 s each on 16 vCPUs (AMD EPYC, Intel Xeon).", "melt and quench of the insulator on the channel with PET-MAD, 10 runs (273 atoms): 1,148 to 1,526 s each on 16 vCPUs (AMD EPYC).", "r²SCAN relaxation of the stack in the DFT code, 10 runs (369 atoms): 301 to 759 s each on 16 vCPUs (Intel Xeon)."]}